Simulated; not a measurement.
{"formula": "SmGa", "space_group": "Cmcm", "property": "Bader charges", "method": {"name": "r²SCAN, with Bader's analysis of the density", "program": "our DFT code", "known_error": "In our tests on ten compounds of lanthanides with 4f in the core, our DFT code's charge on the lanthanide was 0.03 to 0.08 e higher than VASP's, and no other element's differed by more."}, "notes": ["A Bader charge is not an oxidation state: in a salt it's usually smaller, and in an alloy it also counts how the atoms share the space.", "Our own script averages the atoms' charges, and gives any maximum of the density on a bond between two like atoms of a non-metal or metalloid to those atoms.", "Electrons between the atoms, as in an electride, count as an atom's unless the density has a maximum there.", "The remaining notes are on the crystal's structure and ground state.", "Sm is calculated as trivalent, with its 4f electrons held in the core, so their moment and levels are left out. Its PAW file is pslibrary's, regenerated with an added f projector that was set by agreement with VASP."], "caution": "The crystal's structure or ground state is in some doubt; see the notes after the results.", "values": {"mean_charges_e": {"Sm": 1.36, "Ga": -1.36}, "mean_basin_volumes_Å3": {"Sm": 22.3, "Ga": 28.4}}, "structure": {"cell": {"a": 4.412, "b": 11.103, "c": 4.135}, "sites": [["Sm", "4c", 0, 0.1397, 0.25], ["Ga", "4c", 0, 0.4283, 0.25]], "relaxed_in": "r²SCAN", "starting_structure": "a calculated one from the Materials Project"}, "ground_state": {"method": "r²SCAN", "program": "our DFT code", "energy_above_hull_meV_per_atom": 0, "magnetic_order_without_4f_moments": "ferromagnetic"}, "notes_on_the_results": {"notes": ["The remaining notes are on the crystal's structure and ground state.", "DFT often gives a metal weak moments, outside its 4f shells, that the real one lacks, so this one's may not be real."]}, "run_times": {"this_property": ["Our DFT code, r²SCAN single point with Bader charges (4 atoms, 2,048 k-points, spin-polarised): 42 s on 16 vCPUs (AMD EPYC)."]}}